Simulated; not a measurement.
{"property": "capture of carriers at a defect's level", "host": "monoclinic HfO₂", "formula": "HfO2", "space_group": "P2_1/c", "defect": "Zr on a site of Hf next to a vacancy of Hf", "symbol": "Zr_Hf–v_Hf", "level": "(-2/-3)", "method": "Every value is calculated by DFT, and not measured, in our plane-wave PAW DFT code. Each is under its method's name: the screened hybrid HSE06; DD-r²SCAN, which is r²SCAN with a share of 1/ε∞ = 0.22 of unscreened exact exchange; the middle-range hybrid HISS; or plain r²SCAN, whose gap is too narrow. The cell has 144 sites, on r²SCAN's lattice, with one mean-value k-point and smooth cutoffs centred on 510 eV (HSE06 and HISS) and 540 eV (DD-r²SCAN and r²SCAN). Each charge's start came from a search of many sites, shapes and spins in r²SCAN and HSE06, on an earlier build. HSE06 relaxed those starts. To find two states that a downhill path joins, one charge's structure is then given the other charge and relaxed. Each method relaxed both states at those spins, and followed each along the line through the minima, with closed shells kept unpolarised. Lower electronic states were searched for at both minima's structures, and not at the other points. The points take a looser SCF tolerance than the default, which moved a test's energy by under 0.2 meV. Where the carrier leaves its orbital on the defect, the difference of the two curves is extended as a straight line. Levels have Kumagai and Oba's correction (Phys. Rev. B 89, 195205), and count from that method's own band edges. The ions beyond the cell are added, as a second vibration that a point charge displaces, to the relaxation energies, Huang–Rhys factors, light, barriers and cross-sections. Cross-sections follow Alkauskas, Yan and Van de Walle (Phys. Rev. B 90, 075202), on each method's anharmonic curves. All take HSE06's electron–phonon coupling with the bands within 26 meV of the edge, uncorrected for the cell's charge, and a point charge's Sommerfeld factor at HSE06's harmonic mean mass. That analysis is by our own code. There is no spin–orbit coupling, dispersion term, vibrational entropy or narrowing of the gap by vibrations.", "lab_check": {"result": "This kind missed most of the marks that were set before it was compared with measurements. Only its levels passed. The figures are HSE06's, mostly for Si, Ge and GaN, and no gate oxide or silicon nitride was checked.", "levels": "Passed in HSE06 and DD-r²SCAN, and missed in the other two. 55 of 57 were found, and missed by 0.13 eV on average (10% of the gap), and by up to 0.67. DD-r²SCAN's missed by 0.13, HISS's by 0.18 and r²SCAN's by 0.28. Differences within a host missed by 0.14 eV, which is 90% of their mean size, though those over 0.2 eV had the right sign in 93% of pairs. The only three in oxides (Ga₂O₃ and ZnO) were all about 0.4 eV too shallow (34 to 71% of their depth). HSE06's gaps of GaN and AlN are 8% too narrow, and the other hybrids' 5 to 16% too wide. Oxides' gaps may be further off.", "relaxation_energies": "Missed. 20 were too large by 0.17 eV on average (53% of the measured mean), as an offset and not a factor, and the other hybrids' were larger still. In GaN about 0.07 eV of that comes from how the measured ones are defined. Changes within a host were good to 28%, and those over 0.1 eV had the right sign in 96% of pairs. Ten phonon energies were 37% too low, largely as they leave out the ions beyond the cell.", "light": "Missed. All 16 energies were too low, by 0.45 eV on average (17%; DD-r²SCAN's missed by 12% and HISS's by 11%) and by up to 1.3 in ZnO, though changes over 0.2 eV within a host all had the right sign. Ten widths in GaN were within 11% on average, but their order was unreliable.", "cross_sections": "Missed badly. 30 of 44 got a value. The 16 that release under three times their relaxation energy were off by a median factor of 10, and by up to 10⁵. The other 14 were off by a median factor of about 6,000, and by up to 10¹⁰ or more, nearly all too low, as were all 7 at attractive centres.", "barriers": "Missed. The cross-sections' own had a value for only 11, which missed by 0.02 eV on average, or as much as their size. Of the 16 classical barriers on the curves, 8 were under 0.1 eV, and the rest were 0.12 to 2.3 eV. So a high barrier or a small cross-section here doesn't show that the real capture is slow."}, "known_error": "A random sample, of 69 levels of 25 defects, was repeated in HSE06 in a cell about twice as large, at one k-point. In gaps over 2 eV the levels moved by 0.3% of the gap on average, the relaxation energies by 1.5% of their mean and the barriers by 5% of theirs. In narrower gaps those were 1.3%, 7% and 27%, the last mostly in a few cases. Cross-sections typically moved under twofold, but at worst by over 10⁵ (in Ge). By the later, fuller set of those repeats, about one in nine distances between the minima, and one in seven Huang–Rhys factors, moved by 10% or more. Searching 26 crossings in all coordinates changed their barriers by about 20% of their mean, and lowered 5 by over 0.1 eV. In a small cell, VASP's HSE06 repeated 172 sums of the two relaxation energies to 0.3% of their mean in the wider gaps, and to 0.5% in the narrower. In one more it ended in another electronic state, and was 55% higher. A barrier that rests on an extended curve is rough. Searching 61 defects again, with three times the random moves, found a lower state at 7 of their 183 stable charges (4%).", "definitions": "Q is the mass-weighted distance along the straight line from the higher charge's minimum (x = 0) to the lower's (x = 1). A charge's relaxation energy is its energy at the other's structure above its own minimum. Its phonon energy is from the cell's curvature along Q about that minimum, and its Huang–Rhys factor counts the phonons in its relaxation. A barrier on the curves is the least classical energy at which the two states meet, with the carrier at its band's edge. Tunnelling or a crossing off the line can make a real activation energy far lower, and a repulsive centre's field adds to it. Marcus's is (released − λ)²/4λ, for the mean relaxation energy λ, where the two are within twofold. A capture is inverted if it releases more than the final charge's relaxation energy. Light's energies are vertical ones, between the level and that band's edge. They're given where they lie in the gap and both charges keep the carrier on the defect, and don't show that it glows. A width is at half height, for a Gaussian. It takes one vibration along the line for all those in the cell, and so is narrower than they would give wherever soft and stiff ones both take part. A cross-section is for direct capture by many phonons alone, into one final structure, and is the coefficient over √(3kT/m), with the density-of-states mass. It leaves out capture through excited or hydrogen-like states, other vibrations, Auger capture and light, so a real one can be far larger. The carrier is taken to be in its band, though many oxides trap holes by themselves. A host's atom between the sites, with an empty site beside it, has sometimes just swung aside by about 1 Å, with its bonds whole. A small v is a vacancy.", "notes_with_values_in_HSE06_unless_they_name_another_method": ["In this host HSE06 traps a hole with no defect, about 0.11 eV from its band's edge. So a defect binds one only by as much as its level is deeper than that.", "Some of these results are doubtful; see the notes after them."], "band_gap_eV": {"HSE06": 5.72, "DD-r²SCAN": 6.58, "HISS": 6.58, "r²SCAN": 4.59}, "level_above_valence_band_eV": {"HSE06": 2.34, "DD-r²SCAN": 2.51, "HISS": 2.83, "r²SCAN": 1.35}, "distance_between_the_minima_u½Å": {"HSE06": 7.49, "DD-r²SCAN": 7.46, "HISS": 7.41, "r²SCAN": 7.54}, "longest_move_of_an_atom_Å": {"HSE06": 1.15, "DD-r²SCAN": 1.16, "HISS": 1.15, "r²SCAN": 1.14}, "part_of_each_relaxation_energy_from_ions_beyond_the_cell_eV": 0.28, "states": [{"charge": -2, "net_spin_μB": 0, "structure_in_HSE06": "One O lies between the sites, with 1 O at 1.43 Å, 1 Hf at 2.22 Å and 1 Zr at 2.40 Å. One Zr lies on a 7-fold site of Hf, with 8 O at 2.08 to 2.40 Å. A 7-fold site of Hf is empty, 2.15 Å from the O and 3.34 Å from the Zr. A 3-fold site of O is empty, 1.35 Å from the O and 3.64 Å from the Zr. The two empty sites are 2.04 Å apart. Those two atoms are 2.40 Å apart.", "relaxation_energy_eV": {"HSE06": 2.97, "DD-r²SCAN": 3.13, "HISS": 3.85, "r²SCAN": 1.7}, "phonon_energy_meV": {"HSE06": 71, "DD-r²SCAN": 71, "HISS": 77, "r²SCAN": 65}, "Huang_Rhys_factor": {"HSE06": 41.0, "DD-r²SCAN": 44.0, "HISS": 50.0, "r²SCAN": 25.0}}, {"charge": -3, "net_spin_μB": 1, "structure_in_HSE06": "One Zr lies on a 7-fold site of Hf, with 7 O at 1.92 to 2.31 Å. A 7-fold site of Hf is empty, 3.36 Å from the Zr.", "relaxation_is_a_rough_one_from_an_extended_curve_in": "r²SCAN", "relaxation_energy_eV": {"HSE06": 4.0, "DD-r²SCAN": 4.36, "HISS": 4.4, "r²SCAN": 4.14}, "phonon_energy_meV": {"HSE06": 33, "DD-r²SCAN": 34, "HISS": 35, "r²SCAN": 32}, "Huang_Rhys_factor": {"HSE06": 120.0, "DD-r²SCAN": 120.0, "HISS": 120.0, "r²SCAN": 120.0}}], "electron_capture": {"reaction": "Zr_Hf–v_Hf(-2) + e⁻ → Zr_Hf–v_Hf(-3)", "centre": "repulsive", "energy_released_eV": {"HSE06": 3.38, "DD-r²SCAN": 4.07, "HISS": 3.74, "r²SCAN": 3.23}, "barrier_rests_on_an_extended_curve_in": "HSE06, DD-r²SCAN, HISS and r²SCAN", "barrier_on_the_curves_eV": {"DD-r²SCAN": 0.06}, "Marcus's_barrier_eV": {"HSE06": 0.0, "DD-r²SCAN": 0.01, "HISS": 0.01}, "doubts_on_the_cross_section": "In HSE06, DD-r²SCAN, HISS and r²SCAN the curves cross close to the minimum at which the coupling was taken, where a coupling that is linear in the move vanishes, so the cross-section may be off tenfold or more, mostly by being too small. The coupling was taken at a minimum beyond the stretch over which the curves follow one orbital, so it may be another orbital's.", "direct_multiphonon_cross_section_at_300_K_cm²": {"HSE06": 1.4e-20, "DD-r²SCAN": 7.1e-20, "HISS": 5.6e-21, "r²SCAN": 3.2e-20}, "its_range_among_the_hybrids_in_decades": 1.1, "in_HSE06": {"coupling_eV_per_u½Å": 0.099, "coupling_taken_at": "Zr_Hf–v_Hf(-2)", "Sommerfeld_factor_at_300_K": 0.00016, "coefficient_at_300_K_cm³_per_s": 1.4e-13, "cross_section_cm²": {"150 K": 4.2e-22, "450 K": 1.1e-19}, "its_activation_energy_near_300_K_eV": 0.14}}, "hole_capture": {"reaction": "Zr_Hf–v_Hf(-3) + h⁺ → Zr_Hf–v_Hf(-2)", "centre": "attractive", "energy_released_eV": {"HSE06": 2.34, "DD-r²SCAN": 2.51, "HISS": 2.83, "r²SCAN": 1.35}, "barrier_rests_on_an_extended_curve_in": "r²SCAN", "barrier_on_the_curves_eV": {"r²SCAN": "0.3 to 0.5, by where the extension begins"}, "Marcus's_barrier_eV": {"HSE06": 0.09, "DD-r²SCAN": 0.1, "HISS": 0.1}, "doubts_on_the_cross_section": "The coupling was taken at a minimum beyond the stretch over which the curves follow one orbital, so it may be another orbital's. An attractive centre often captures much faster through its hydrogen-like states.", "direct_multiphonon_cross_section_at_300_K_cm²": {"HSE06": 9e-17, "DD-r²SCAN": 3.3e-17, "HISS": 3.4e-21}, "its_range_among_the_hybrids_in_decades": 4.4, "in_HSE06": {"coupling_eV_per_u½Å": 0.031, "coupling_taken_at": "Zr_Hf–v_Hf(-2)", "Sommerfeld_factor_at_300_K": 45.0, "coefficient_at_300_K_cm³_per_s": 5.9e-10, "cross_section_cm²": {"150 K": 5.2e-22, "450 K": 3.9e-15}, "its_activation_energy_near_300_K_eV": 0.3}}, "agreement_between_methods": {"the_level_lies": {"in the gap's lower half": "HSE06, DD-r²SCAN, HISS and r²SCAN"}, "the_lower_barrier_on_the_curves_is": {"the electron's": "HSE06, DD-r²SCAN and HISS"}, "the_electron's_capture_is": {"not inverted": "HSE06, DD-r²SCAN, HISS and r²SCAN"}, "the_hole's_capture_is": {"not inverted": "HSE06, DD-r²SCAN, HISS and r²SCAN"}, "range_of_λ_among_the_hybrids_as_percent_of_its_mean": 17}, "atoms_in_HSE06": {"orbital_that_takes_the_carrier": "By Löwdin's projections at x = 0.5 and one k-point, which can make like atoms differ, it has 49% on O1 (mostly p) and 28% on O2 (mostly p), and 2% on the half of the atoms that is furthest from the defect.", "bonds_and_near_distances_that_change_most_Å_from_-2_to_-3": ["O2–O1 1.427 → 2.976", "Hf2–O1 3.416 → 2.213", "O1–Zr1 2.403 → 3.491", "O12–O1 3.256 → 2.682", "O4–O1 2.863 → 3.341", "O11–O1 4.380 → 3.934", "Hf3–O14 2.140 → 2.335", "Hf3–O2 2.099 → 1.934", "O2–Zr1 2.082 → 1.921"], "shortest_distances_between_a_vacancy's_neighbours_Å": ["O–O 1.43 → 2.98 (2.79 in the perfect crystal)", "O–O 2.61 → 2.82 (2.57 in the perfect crystal)", "O–O 2.80 → 2.76 (2.53 in the perfect crystal)", "O–O 2.80 → 2.81 (2.57 in the perfect crystal)", "O–O 2.88 → 2.87 (2.65 in the perfect crystal)", "O–O 2.94 → 2.97 (2.65 in the perfect crystal)"], "columns": "atom | place at x = 0, in Å from the defect's middle | move to x = 1, in Å | moments at x = 0 and 1, in μB | Bader charges likewise", "nearest_atoms": ["O1 | 0.58 0.42 0.01 | 0.05 -0.04 -1.15 | 0.00 0.83 | -0.70 -0.78", "Zr1 | -0.87 0.81 1.89 | -0.03 -0.07 0.10 | 0.00 0.00 | 2.72 2.69", "O2 | 0.53 -0.51 1.09 | -0.28 -0.24 0.50 | 0.00 0.00 | -0.73 -1.27", "Hf1 | 2.45 1.22 -0.88 | 0.10 0.03 -0.13 | 0.00 0.01 | 2.75 2.74", "O3 | 0.84 1.95 2.32 | 0.02 -0.07 -0.01 | 0.00 0.00 | -1.35 -1.37", "O4 | -2.19 -0.13 0.53 | -0.04 -0.01 0.01 | 0.00 0.00 | -1.35 -1.35", "O5 | -1.51 2.36 0.58 | 0.03 -0.06 0.01 | 0.00 0.00 | -1.40 -1.41", "O6 | -0.07 0.03 3.77 | -0.12 0.19 0.26 | 0.00 0.00 | -1.36 -1.36", "O7 | 1.47 -2.50 -0.31 | 0.00 0.10 -0.05 | 0.00 0.02 | -1.27 -1.27", "O8 | -2.43 -0.34 3.05 | -0.03 -0.02 0.03 | 0.00 0.00 | -1.41 -1.41", "O9 | -1.94 2.34 3.19 | -0.03 0.02 0.03 | 0.00 0.00 | -1.41 -1.41", "Hf2 | -0.12 0.81 -3.31 | 0.07 -0.04 0.10 | 0.00 0.01 | 2.73 2.75", "O10 | 1.63 1.73 -2.75 | 0.09 0.13 -0.15 | 0.00 0.01 | -1.39 -1.37", "O11 | -1.18 -2.96 -2.15 | 0.00 0.00 -0.01 | 0.00 0.00 | -1.34 -1.34", "O12 | -1.58 -0.20 -2.35 | -0.10 -0.01 -0.04 | 0.00 0.00 | -1.36 -1.36", "O13 | 1.34 2.86 -0.36 | -0.04 -0.13 0.03 | 0.00 0.06 | -1.35 -1.34", "Hf3 | 2.06 -1.89 1.48 | -0.18 0.10 0.01 | 0.00 0.00 | 2.74 2.73", "O14 | 3.73 -2.93 0.64 | -0.02 -0.01 -0.03 | 0.00 0.00 | -1.40 -1.42"]}, "curves_in_HSE06": {"columns": "x | Q in u½Å | the cell's energy in eV above its own minimum, of Zr_Hf–v_Hf(-2) | of Zr_Hf–v_Hf(-3). Brackets mark a point that the curve leaves out, as one charge's electrons are changing their state there or before it, and a dash one that wasn't obtained.", "points": ["-0.23 | -1.74 | 2.639 | –", "-0.18 | -1.35 | 1.437 | –", "-0.13 | -0.95 | 0.630 | –", "-0.08 | -0.61 | 0.236 | (4.131)", "0.00 | 0.00 | 0.000 | (3.718)", "0.10 | 0.75 | 0.236 | 3.087", "0.20 | 1.50 | 0.755 | 2.278", "0.30 | 2.25 | 1.358 | 1.692", "0.40 | 3.00 | 1.925 | 1.309", "0.50 | 3.75 | 2.384 | 1.025", "0.60 | 4.49 | 2.640 | 0.748", "0.70 | 5.24 | 2.736 | 0.464", "0.80 | 5.99 | 2.743 | 0.224", "0.90 | 6.74 | 2.712 | 0.061", "1.00 | 7.49 | 2.689 | 0.000", "1.16 | 8.65 | (2.825) | 0.199", "1.26 | 9.44 | (3.166) | 0.649", "1.36 | 10.21 | (3.840) | 1.443", "1.46 | 10.95 | (4.992) | 2.692"]}, "host_crystal": {"primitive_cell_Å": ["5.1136 0.0000 -0.0068", "0.0000 5.1816 0.0000", "-0.8647 0.0000 5.2237"], "supercell_matrix": [[-1, 2, -1], [1, 2, 1], [2, -1, -1]], "nearest_image_Å": 12.4, "means_over_directions_in_r²SCAN": {"optical_permittivity": 4.55, "static_permittivity": 17.6, "mean_longitudinal_optical_phonon_meV": 83}, "masses_of_one_band_and_valley_in_HSE06": {"electron": {"density_of_states": 1.6, "harmonic_mean": 1.3}, "hole": {"density_of_states": 3.1, "harmonic_mean": 2.7}}}, "notes_on_the_results": {"notes_with_values_in_HSE06_unless_they_name_another_method": ["Zr_Hf–v_Hf(-2) is never the lowest charge (a negative U), by at least 0.11 eV: -1 and -4 are equal at 2.08 eV from the valence band's edge.", "At the other charge's structure Zr_Hf–v_Hf(-2) has a lower electronic state than the one whose values are given: by 1.12 eV in HSE06 (net spin 2 μB), 1.45 eV in DD-r²SCAN (net spin 2 μB), 1.81 eV in HISS (net spin 2 μB) and 0.59 eV in r²SCAN (net spin 2 μB).", "This Zr_Hf–v_Hf(-3) lies 0.11 eV above the lowest that was found at that charge, and so is metastable. The level between the two charges' lowest states is at 2.23 eV from the valence band's edge.", "Zr_Hf–v_Hf(-3) is never the lowest charge (a negative U), by at least 0.26 eV: -1 and -4 are equal at 2.08 eV from the valence band's edge.", "In HSE06, DD-r²SCAN and HISS the carrier changes its orbital on the defect between the minima. The curves keep to one orbital, so barriers beyond that change are less sure.", "In HSE06, DD-r²SCAN and HISS an atom moves by over 0.6 Å, so one straight vibration describes the change only roughly.", "In r²SCAN the relaxation energy of Zr_Hf–v_Hf(-2) is from a calculated point that the curves leave out, where the carrier has partly spread. The extended curve passes above it, at 2.03 eV, since the spreading lowers that point and the extension can overshoot.", "In r²SCAN a curve has a hump between the minima, so the straight line is a poor path, and its barriers, phonon energies and cross-sections may be far off."]}, "run_times": ["HSE06 relaxation and search for lower electronic states in our DFT code, 4 runs (143 atoms): 34 to 69 s each on one H100.", "HSE06 in our DFT code: both charges' relaxations, the points of both curves, and the searches for lower electronic states (143 atoms): 417 s on one H100.", "HSE06 relaxation of the perfect supercell, and band edges in the primitive cell, in our DFT code (144 atoms): 19 s on one H200.", "HSE06 electron–phonon couplings with the band edges in our DFT code (143 atoms): 70 s on one H100.", "DD-r²SCAN in our DFT code: both charges' relaxations, the points of both curves, and the searches for lower electronic states (143 atoms): 510 s on one H100.", "DD-r²SCAN relaxation of the perfect supercell, and band edges in the primitive cell, in our DFT code (144 atoms): 17 s on one H200.", "HISS in our DFT code: both charges' relaxations, the points of both curves, and the searches for lower electronic states (143 atoms): 474 s on one H100.", "HISS relaxation of the perfect supercell, and band edges in the primitive cell, in our DFT code (144 atoms): 49 s on one H200.", "r²SCAN in our DFT code: both charges' relaxations, the points of both curves, and the searches for lower electronic states (143 atoms): 1,941 s on 32 vCPUs (AMD EPYC 9755).", "r²SCAN relaxation of the perfect supercell, and band edges in the primitive cell, in our DFT code (144 atoms): 20 s on 32 vCPUs (AMD EPYC)."]}